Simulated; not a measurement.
{"formula": "Sc4TaRu5", "space_group": "P4/mmm", "property": "Mössbauer parameters", "of": {"nucleus": "99Ru"}, "method": {"name": "r²SCAN", "program": "dft", "known_error": "In our tests its isomer shifts missed 11 measured ones by 0.06 mm/s on average, of a range of 1.9."}, "notes": ["The parameters are for atoms at rest. Velocities are for the γ ray of 89.4 keV. The coupling is eQVzz, for the excited level's tabulated quadrupole moment Q of +231 mb (Stone, IAEA, INDC(NDS)-0833, 2021). A site's number counts its element's sites in the structure's order.", "The isomer shift is against Ru metal, from the density at the nucleus by a straight line that is fitted to the measured shifts of 11 sites. Four of those are complex ions, which we calculated in salts of our own choice. We haven't compared this nucleus's calculated couplings with measured ones.", "Spin–orbit coupling is left out, which can move the gradients at and beside Ta. In our tests it moved some heavy elements' by next to nothing, and Bi's in Bi₂Se₃ by over half."], "values": {"sites": {"Ru1": {"isomer_shift_mm_per_s": -0.11, "quadrupole_coupling_mm_per_s": -0.08, "Vzz_1e21_V_per_m2": -1.05, "asymmetry": 0, "Vzz_axis": "along c"}, "Ru2": {"isomer_shift_mm_per_s": -0.07, "quadrupole_coupling_mm_per_s": -0.12, "Vzz_1e21_V_per_m2": -1.5, "asymmetry": 0, "Vzz_axis": "along c (towards a neighbouring Ru)"}, "Ru3": {"isomer_shift_mm_per_s": -0.11, "quadrupole_coupling_mm_per_s": -0.01, "Vzz_1e21_V_per_m2": -0.093, "asymmetry": 0, "Vzz_axis": "along c"}}, "mean_isomer_shift_mm_per_s": -0.09}, "structure": {"cell": {"a": 3.175, "c": 16.036}, "sites": [["Sc", "2g", 0, 0, 0.2025], ["Sc", "2g", 0, 0, 0.4005], ["Ta", "1a", 0, 0, 0], ["Ru", "1d", 0.5, 0.5, 0.5], ["Ru", "2h", 0.5, 0.5, 0.0934], ["Ru", "2h", 0.5, 0.5, 0.2979]], "relaxed_in": "r²SCAN", "starting_structure": "a calculated one from the Alexandria database"}, "ground_state": {"method": "r²SCAN", "program": "dft", "energy_above_hull_meV_per_atom": 18, "magnetic_order": "none"}, "notes_on_the_results": {"notes": ["By Löwdin's projections, Ru1's d orbitals hold 7.62 electrons, and dxy + dx²−y² − (dxz + dyz)/2 − dz² is 0.00, with z along the axis of Vzz; Ru2's d orbitals hold 7.44 electrons, and dxy + dx²−y² − (dxz + dyz)/2 − dz² is −0.04, with z along the axis of Vzz; Ru3's d orbitals hold 7.62 electrons, and dxy + dx²−y² − (dxz + dyz)/2 − dz² is +0.01, with z along the axis of Vzz. These counts move charge from anions to cations, so they compare only between sites with like neighbours, and to about 0.03 electron. A positive imbalance makes Vzz more positive, but uneven p orbitals, which aren't counted, often outweigh it."]}, "run_times": {"this_property": ["r²SCAN single point with electric field gradients (10 atoms, 2,592 k-points): 17 s on 16 vCPUs (AMD EPYC).", "r²SCAN single point with electric field gradients (10 atoms, 1,176 k-points): 31 s on 4 vCPUs (AMD EPYC).", "r²SCAN single point (10 atoms, 512 k-points): 23 s on 4 vCPUs (AMD EPYC).", "Together these used 8.1 vCPU-minutes."]}}